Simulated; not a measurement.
{"formula": "Sb4O5F2", "space_group": "P2_1/c", "property": "relaxed structure and formation energy", "method": {"name": "r²SCAN+rVV10", "program": "our DFT code", "known_error": "On layered crystals in our tests, it missed measured formation enthalpies by 0.08 eV per atom and volumes by 1.9% on average. Its competing phases and elements may have used any of our builds. Put on one zero, their energies agreed within 0.13 meV per atom in nine of ten, but about one magnetic run in fifty ended in another state."}, "notes": ["A learned potential took the relaxation's first steps, and DFT finished it. No distortion of lower symmetry was looked for, except any that an order of spins or orbitals brings, so the crystal may be unstable against one.", "The values with spin–orbit coupling rest on a further run, with no atom moved. All the others leave it out. In our tests on six compounds, our DFT code and VASP differed by 0.01 eV per atom on average in the coupling's effect on the formation energy.", "The hull is built from a list of measured and predicted phases of these elements, in the same method. Most of those were relaxed by a learned potential and then loosely by DFT, which in a few left the potential's cell as it was.", "A label such as Sb1 counts that element's sites, in the structure's order.", "The formation energy is relative to rhombohedral Sb, O₂ molecules and F₂ molecules.", "The gap in r²SCAN+rVV10 is typically 20 to 30% too narrow, by our tests."], "structure": {"cell": {"a": 5.739, "b": 5.067, "c": 13.383, "beta": 95.21}, "sites": [["Sb", "4e", 0.1976, 0.2244, 0.5555], ["Sb", "4e", 0.2431, 0.5843, 0.7981], ["O", "2a", 0, 0, 0], ["O", "4e", 0.0706, 0.0157, 0.4164], ["O", "4e", 0.0987, 0.1795, 0.2051], ["F", "4e", 0.457, 0.212, 0.3616]], "relaxed_in": "r²SCAN+rVV10", "before_relaxation": {"source": "a calculated one from the Materials Project", "space_group": "P2_1/c", "cell": {"a": 6.067, "b": 5.295, "c": 13.616, "beta": 96.03}, "sites": [["Sb", "4e", 0.1825, 0.2251, 0.559], ["Sb", "4e", 0.2376, 0.5679, 0.7985], ["O", "2a", 0, 0, 0], ["O", "4e", 0.0728, 0.0161, 0.4174], ["O", "4e", 0.0952, 0.1932, 0.2076], ["F", "4e", 0.4584, 0.1996, 0.3606]]}}, "values": {"formation_energy_eV_per_atom": -1.674, "energy_above_hull_meV_per_atom": 45, "cohesive_energy_eV_per_atom": 4.15, "band_gap_eV": 3.19, "gap_is_direct": false, "least_direct_gap_eV": 3.56, "density_g_per_cm3": 5.18, "volume_Å3_per_atom": 17.62, "magnetic_order": "none", "formation_energy_with_spin_orbit_eV_per_atom": -1.661, "band_gap_with_spin_orbit_eV": 3.17, "least_direct_gap_with_spin_orbit_eV": 3.48, "dimensions_of_bonding": 2, "is_polar": false, "nearest_neighbours_Å": {"Sb–O": 1.91, "Sb–F": 2.07}, "neighbours": {"Sb1": "4 O at 1.91 to 2.21 Å [SbO₄, all to one side, with angles of 71 to 142°]", "Sb2": "3 O (1 at 1.96, 1 at 2.01 and 1 at 2.29 Å) and 1 F at 2.07 Å [SbO₃F, all to one side, with angles of 70 to 149°]", "O1": "2 Sb at 1.91 Å (180° apart)", "O2": "3 Sb (1 at 2.01, 1 at 2.02 and 1 at 2.21 Å)", "O3": "3 Sb (1 at 1.96, 1 at 2.18 and 1 at 2.29 Å)", "F": "1 Sb at 2.07 Å"}, "shortest_distances_of_other_pairs_Å": {"Sb–Sb": 3.41}, "lowest_mixture_of_other_formulas": [{"formula": "SbOF", "space_group": "Pnma", "share_of_atoms": 0.545, "formation_energy_eV_per_atom": -1.944, "structure_is_from": "the Materials Project"}, {"formula": "Sb2O3", "space_group": "Pccn", "share_of_atoms": 0.455, "formation_energy_eV_per_atom": -1.449, "structure_is_from": "the Materials Project"}], "energy_above_that_mixture_meV_per_atom": 45}, "notes_on_the_results": {"notes": ["Through its 4 O, Sb1 shares edges with 2 Sb, and corners with 3 Sb (Sb–O–Sb 127 to 180°). Through its 3 O and 1 F, Sb2 shares an edge with 1 Sb, and corners with 4 Sb (Sb–O–Sb 127 to 133°).", "The strongest bonds, judged by their lengths, form layers, and the shortest contact between those is Sb–F at 3.04 Å.", "Another structure of this formula, one from the Materials Project in space group Pnma, whose strongest bonds, judged by their lengths, form chains, lies 16 meV per atom below the crystal. That structure has a formation energy of −1.690 eV per atom and 15.5 Å³ per atom, and is listed with 44 atoms in its primitive cell. On its own mesh of k-points, that structure's gap is 3.5 eV in r²SCAN+rVV10.", "The Sb₂O₃ in the mixture lies 4 meV per atom below its usual form, which is in space group Fd-3m (COD 9007609).", "No moments survive from a start with parallel spins.", "The band gap is indirect, from Γ to a point near k = (0.01, 0.43, 0.1). The least direct gap lies at Γ. Here k is in the reciprocal axes of the conventional cell."]}, "run_times": {"relaxation_and_ground_state": ["The learned potential PET-MAD, first guess at the structure, which DFT may not use (22 atoms): 14 s on 4 vCPUs (AMD EPYC).", "Our DFT code, r²SCAN+rVV10 single point (22 atoms, 24 k-points, spin-polarised): 9 s on 16 vCPUs (AMD EPYC).", "Our DFT code, r²SCAN+rVV10 single point (22 atoms, 18 k-points): 12 s on 4 vCPUs (AMD EPYC).", "Our DFT code, r²SCAN+rVV10 relaxation, 2 runs (22 atoms): 12 s (100 k-points, 2 steps) and 16 s (24 k-points, 11 steps) on 16 vCPUs (AMD EPYC).", "Our DFT code, r²SCAN+rVV10 single point with band energies, 3 runs (22 atoms, 24 k-points): from 11 s (bands at 39 k-points) to 14 s (bands at 71 k-points) on 16 vCPUs (AMD EPYC), summing to 38 s.", "Our DFT code, r²SCAN+rVV10+SOC single point with band energies (22 atoms, 18 k-points, bands at 14 k-points): 13 s on 16 vCPUs (AMD EPYC).", "Together these used 25 vCPU-minutes."]}}